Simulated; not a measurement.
{"formula": "UOs3B2", "space_group": "P6/mmm", "property": "altermagnetism and spin splitting", "method": {"name": "r²SCAN", "program": "dft", "known_error": "Its classing of a given order agreed with a second analysis for all 137 antiferromagnets in our tests, so it is as sure as the calculated order and structure."}, "notes": ["The values leave out spin–orbit coupling.", "The remaining notes are on the crystal's structure and ground state.", "A partly filled 5f shell has several states in r²SCAN, and a calculation can end in one that is up to 0.1 eV per atom above the lowest, with another gap and another ranking of the magnetic orders. In our tests, r²SCAN's volumes for metals with moments on uranium ran from 4% too small to 7% too large.", "The moments on uranium are the spins alone, without the orbital moment, which opposes the spin and is usually as large or larger. The real moments on uranium, and their order, may be quite different, and in many such metals they vanish.", "DFT can miss strong correlation in the 5f bands of uranium, so the real states at the Fermi level may be quite different.", "r²SCAN can give a metal moments that are too large, or that the real one lacks, and can choose the wrong order."], "values": {"is_altermagnet": false, "largest_spin_moment_within_a_sphere_μB": 1.49}, "structure": {"cell": {"a": 5.529, "c": 2.984}, "sites": [["U", "1a", 0, 0, 0], ["Os", "3g", 0.5, 0, 0.5], ["B", "2c", "1/3", "2/3", 0]], "relaxed_in": "r²SCAN", "starting_structure": "a measured one from the Crystallography Open Database"}, "ground_state": {"method": "r²SCAN", "program": "dft", "energy_above_hull_meV_per_atom": 0, "magnetic_order": "antiferromagnetic"}, "notes_on_the_results": {"notes": ["In the calculated order, spins are parallel out to 2.98 Å, and opposed in 2/3 of the U–U pairs at 5.53 Å and in none at 5.97 Å. The real crystal's pattern can be another.", "It isn't an altermagnet, since a translation takes one spin's atoms to the other's, which makes the two spins' bands the same at every k-point. None of the orders that were searched is one."]}}